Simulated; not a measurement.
{"formula": "Zr4RhGa", "space_group": "I422", "property": "electric field gradients and quadrupole couplings", "method": {"name": "r²SCAN", "program": "dft", "known_error": "In our tests on 74 crystals, 83 quadrupole couplings of various elements lay typically 10% from the measured ones, and within 25% four times in five, though small ones can be far off."}, "notes": ["The gradients are for atoms at rest. Vzz is the tensor's principal value of largest size. A coupling is the size of eQVzz/h, for the isotope's tabulated quadrupole moment Q (Stone, IAEA, INDC(NDS)-0833, 2021)."], "caution": "Some of these results are doubtful; see the notes after them.", "values": {"sites": {"Zr": {"Vzz_1e21_V_per_m2": -6.94, "asymmetry": 0.85, "isotope": "91Zr", "quadrupole_coupling_size_MHz": 29.5, "highest_NQR_line_MHz": 8.0}, "Rh": {"Vzz_1e21_V_per_m2": -4.16, "asymmetry": 0.0}, "Ga": {"Vzz_1e21_V_per_m2": 4.39, "asymmetry": 0.0, "Vzz_axis": "along c (towards a neighbouring Rh)", "isotope": "69Ga", "quadrupole_coupling_size_MHz": 18.2, "highest_NQR_line_MHz": 9.08}}}, "structure": {"cell": {"a": 6.68, "c": 5.355}, "sites": [["Zr", "8j", 0.341, 0.841, 0.25], ["Rh", "2a", 0, 0, 0], ["Ga", "2b", 0, 0, 0.5]], "relaxed_in": "r²SCAN", "starting_structure": "a calculated one from the Alexandria database"}, "ground_state": {"method": "r²SCAN", "program": "dft", "energy_above_hull_meV_per_atom": 12, "magnetic_order": "none"}, "notes_on_the_results": {"notes": ["By Löwdin's projections, Ga's p orbital along the axis of Vzz holds 0.87 electrons, and the two across it 0.96 each on average. These counts move charge from anions to cations, so they compare only between sites with like neighbours, and to about 0.03 electron. In our tests an imbalance of under 0.2 electron followed the gradient poorly.", "At Zr and Rh, a coarser mesh of k-points may change the gradient by up to a quarter, or by 0.04 × 10²¹ V/m² where it is small.", "Where the asymmetry is near 1, Vzz's sign and axis say little."]}, "run_times": {"this_property": ["r²SCAN single point with electric field gradients (6 atoms, 15×15×15 k-mesh): 19 s on 16 vCPUs (AMD EPYC).", "r²SCAN single point with electric field gradients (6 atoms, 1,536 k-points): 33 s on 4 vCPUs (AMD EPYC).", "r²SCAN single point (6 atoms, 9×9×9 k-mesh): 21 s on 4 vCPUs (AMD EPYC).", "Together these used 8.7 vCPU-minutes."]}}